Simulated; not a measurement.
{"formula": "Sc4Nb2N3S3", "space_group": "C2/c", "property": "orbital make-up of the electronic states", "method": {"name": "r²SCAN, with Löwdin's projections of the states", "program": "our DFT code", "known_error": "In our tests on 61 crystals, our DFT code and VASP agreed within 0.05 eV on a centre and 1 point on a share nine times in ten, but another choice of orbitals often changes a share by 10 to 60% of itself, and typically moves a centre by 0.1 eV, or by 0.3 for an early metal's d and 0.7 for a metal's p."}, "notes": ["Our DFT code projects the states on free atoms' orbitals, made orthogonal by Löwdin's method, and our own script averages over energy, so counts and shares are approximate.", "A shell's centre is the mean energy of the middle 80% of its filled states, over all its element's atoms, and its marks are the means around their 10% and 90% points. Its count includes its share of the bonds, so a formally empty shell has one too.", "What a shell has below the lowest energy that is counted, as in the 2s bands of N, O and F, is left out, so its count can be short.", "Energies are from the Fermi level, and states are counted down to −12 eV. A shell may have gaps between its marks, so its centre is a mean and needn't be a level. Weight in a distant band can pull a mark far out, and the centre too.", "Densities of states are of both spins, and are converged to about 5%, except beside narrow peaks and in dips. Those at the Fermi level are averaged over about 0.1 eV, so beside a steep edge they take in its tail.", "The rest of the states lies in shells that aren't named, such as most elements' outer s, or in no orbital, as between the atoms. Most metals' empty p shells aren't projected on, so their neighbours' counts and shares take in part of that weight.", "The d shell of Sc is wide enough to take in part of the neighbours' states, so its weight in the filled states and at the Fermi level can be too high."], "values": {"filled_shells": {"Sc 3d": {"electrons_per_atom": 1.6, "centre_eV": -3.85, "lower_mark_eV": -6.4, "upper_mark_eV": -0.8}, "Nb 4d": {"electrons_per_atom": 3.8, "centre_eV": -3.39, "lower_mark_eV": -6.5, "upper_mark_eV": -0.8}, "N 2p": {"electrons_per_atom": 4.2, "centre_eV": -5.09, "lower_mark_eV": -6.4, "upper_mark_eV": -4.0}, "S 3p": {"electrons_per_atom": 4.7, "centre_eV": -5.22, "lower_mark_eV": -7.0, "upper_mark_eV": -3.3}}, "states_at_the_fermi_level_per_eV_per_atom": 0.31, "mean_states_per_eV_per_atom_in_ranges_from_the_fermi_level": {"−1.5 to 0 eV": 0.23, "−0.3 to 0 eV": 0.24, "0 to 0.3 eV": 0.36, "0 to 1.5 eV": 0.49}, "shares_at_the_fermi_level_percent": {"Nb 4d": 45, "Sc 3d": 42, "N 2p": 5, "S 3p": 3, "the rest": 4}, "states_at_the_fermi_level_per_eV_per_atom_of_its_element": {"Sc 3d": 0.4, "Nb 4d": 0.84, "N 2p": 0.067, "S 3p": 0.044}}, "structure": {"cell": {"a": 9.966, "b": 5.811, "c": 12, "beta": 105.77}, "sites": [["Sc", "8f", 0.1163, 0.0866, 0.1007], ["Sc", "8f", 0.2186, 0.0817, 0.3993], ["Nb", "8f", 0.0479, 0.4235, 0.9099], ["N", "4c", 0.25, 0.25, 0], ["N", "8f", 0.0879, 0.2357, 0.5002], ["S", "4e", 0, 0.903, 0.25], ["S", "8f", 0.1604, 0.4203, 0.2513]], "relaxed_in": "r²SCAN", "starting_structure": "a calculated one from the Open Quantum Materials Database"}, "ground_state": {"method": "r²SCAN", "program": "our DFT code", "energy_above_hull_meV_per_atom": 121, "magnetic_order": "none"}, "notes_on_the_results": {"notes": ["Within 1.5 eV of the Fermi level the density of states, per eV and atom and averaged over about 0.1 eV, is highest (0.87) at the upper end of that range. Within 1.5 eV of the Fermi level it is lowest (0.088) at −0.45 eV."]}, "run_times": {"this_property": ["Our DFT code, r²SCAN single point with density of states (24 atoms, 147 k-points, 1,014-point k-mesh for the density of states): 1.9 min on 16 vCPUs (Intel Xeon)."]}}